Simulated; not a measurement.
{"series": "on amorphous InGaZnO₄ with 6.9 OH per nm²: first SiH₂L₂ binds at O–H and loses L as HL; and in this step H₂O replaces the grafted group's L with OH, releasing HL", "what_changes": "the ligand L", "about": "These values are gathered from the members' own records, and the series may have further members that aren't given here. A pair of members is compared in the methods that have both. The methods disagree on it if two put it in opposite orders, each by more than any stated margin, and it's otherwise too close to tell if one is within that margin. Signs are counted likewise. A percentage is null where the mean size is within the margin. Agreement between methods doesn't show that they're right.", "quantities": [{"quantity": "the barrier from the lowest earlier minimum on the surface to the saddle, in eV", "methods_and_checks": ["Plane-wave PAW DFT on slabs in the DFT code, with no zero-point terms. A learned potential proposed the structures, r²SCAN+rVV10 converged them, and any other method is a single point on those. This sort of step missed our check against measurements. Against 4 measured apparent activation energies, of silanes with silica's OH and of water with Al–CH₃, with zero-point terms added, r²SCAN+rVV10 was off by 0.27 eV on average (31% of their mean size), and too low in 2. On the same structures the error was 0.26 eV (30%) in HSE06-D3(BJ), 0.28 eV (33%) in rev-vdW-DF2, 0.48 eV (56%) in RPBE. Of 5 differences over 0.3 eV between those cases, r²SCAN+rVV10 had the right sign in 3, and was off by 0.45 eV (55%) on average. One reference was measured in supercritical CO₂, and one is our slope through two measured rates. No barrier of a metal precursor, or on a nitride, was checked. As a rough test of energies, one molecule's ligand exchanges in r²SCAN+rVV10 released this share of a whole cycle's measured heat, which includes the film's condensation: 72% for Al₂O₃. RPBE has no dispersion term, so can put a state that dispersion binds, as it does a large adsorbed molecule, far too high. The methods' agreement is therefore also counted without it."], "members": [{"member": "Cl", "note": "Only a part of the step has a saddle."}, {"member": "I", "note": "Its own record lists a doubt. Its barrier is out of a deeper well, in which a bond has already changed. It lies at whichever site of one amorphous patch its own search chose, so a difference from another member can be that of their sites.", "r²SCAN+rVV10": 1.02, "HSE06-D3(BJ)": 0.99, "rev-vdW-DF2": 0.94, "RPBE": 1.07, "ωB97M-V": 0.97}, {"member": "NEt₂", "note": "Its own record lists a doubt. It lies at whichever site of one amorphous patch its own search chose, so a difference from another member can be that of their sites.", "r²SCAN+rVV10": 0.73, "HSE06-D3(BJ)": 0.87, "rev-vdW-DF2": 0.67, "RPBE": 0.73, "ωB97M-V": 0.83}, {"member": "NHtBu", "note": "It lies at whichever site of one amorphous patch its own search chose, so a difference from another member can be that of their sites.", "r²SCAN+rVV10": 0.45, "HSE06-D3(BJ)": 0.53, "rev-vdW-DF2": 0.41, "RPBE": 0.6, "ωB97M-V": 0.57}], "agreement": {"margin": 0.03, "all methods but RPBE": {"on_each_member's_sign": {"agree": 3, "disagree": 0}, "on_each_pair's_order": {"agree": 3, "disagree": 0}}, "all methods": {"on_each_member's_sign": {"agree": 3, "disagree": 0}, "on_each_pair's_order": {"agree": 3, "disagree": 0}}, "HSE06-D3(BJ) against r²SCAN+rVV10": {"on_each_member's_sign": {"agree": 3, "disagree": 0}, "on_each_pair's_order": {"agree": 3, "disagree": 0}, "mean_difference": 0.0633, "mean_absolute_difference_as_percent_of_the_mean_size": 11.4, "mean_absolute_difference_in_changes_between_members_as_percent_of_their_mean_size": 29.8}, "rev-vdW-DF2 against r²SCAN+rVV10": {"on_each_member's_sign": {"agree": 3, "disagree": 0}, "on_each_pair's_order": {"agree": 3, "disagree": 0}, "mean_difference": -0.06, "mean_absolute_difference_as_percent_of_the_mean_size": 8.2, "mean_absolute_difference_in_changes_between_members_as_percent_of_their_mean_size": 7.0}, "ωB97M-V against r²SCAN+rVV10": {"on_each_member's_sign": {"agree": 3, "disagree": 0}, "on_each_pair's_order": {"agree": 3, "disagree": 0}, "mean_difference": 0.0567, "mean_absolute_difference_as_percent_of_the_mean_size": 12.3, "mean_absolute_difference_in_changes_between_members_as_percent_of_their_mean_size": 29.8}, "RPBE against r²SCAN+rVV10": {"on_each_member's_sign": {"agree": 3, "disagree": 0}, "on_each_pair's_order": {"agree": 3, "disagree": 0}, "mean_difference": 0.0667, "mean_absolute_difference_as_percent_of_the_mean_size": 9.1, "mean_absolute_difference_in_changes_between_members_as_percent_of_their_mean_size": 26.3}}}, {"quantity": "the largest rise on the whole way from the reactants to the products, any desorption included, in eV", "methods_and_checks": ["Plane-wave PAW DFT on slabs in the DFT code, with no zero-point terms. A learned potential proposed the structures, r²SCAN+rVV10 converged them, and any other method is a single point on those. This sort of step missed our check against measurements. Against 4 measured apparent activation energies, of silanes with silica's OH and of water with Al–CH₃, with zero-point terms added, r²SCAN+rVV10 was off by 0.27 eV on average (31% of their mean size), and too low in 2. On the same structures the error was 0.26 eV (30%) in HSE06-D3(BJ), 0.28 eV (33%) in rev-vdW-DF2, 0.48 eV (56%) in RPBE. Of 5 differences over 0.3 eV between those cases, r²SCAN+rVV10 had the right sign in 3, and was off by 0.45 eV (55%) on average. One reference was measured in supercritical CO₂, and one is our slope through two measured rates. No barrier of a metal precursor, or on a nitride, was checked. As a rough test of energies, one molecule's ligand exchanges in r²SCAN+rVV10 released this share of a whole cycle's measured heat, which includes the film's condensation: 72% for Al₂O₃. RPBE has no dispersion term, so can put a state that dispersion binds, as it does a large adsorbed molecule, far too high. The methods' agreement is therefore also counted without it."], "members": [{"member": "Cl", "note": "Its own record lists a doubt. One of its bonds parts where no saddle was located, so its value may be too low. It lies at whichever site of one amorphous patch its own search chose, so a difference from another member can be that of their sites.", "r²SCAN+rVV10": 1.12, "HSE06-D3(BJ)": 1.2, "rev-vdW-DF2": 1.06, "RPBE": 1.28, "ωB97M-V": 1.21}, {"member": "I", "note": "Its own record lists a doubt. Its barrier is out of a deeper well, in which a bond has already changed. It lies at whichever site of one amorphous patch its own search chose, so a difference from another member can be that of their sites.", "r²SCAN+rVV10": 1.52, "HSE06-D3(BJ)": 1.55, "rev-vdW-DF2": 1.37, "RPBE": 1.07, "ωB97M-V": 1.4}, {"member": "NEt₂", "note": "Its own record lists a doubt. It lies at whichever site of one amorphous patch its own search chose, so a difference from another member can be that of their sites.", "r²SCAN+rVV10": 0.76, "HSE06-D3(BJ)": 0.87, "rev-vdW-DF2": 0.68, "RPBE": 0.73, "ωB97M-V": 0.83}, {"member": "NHtBu", "note": "It lies at whichever site of one amorphous patch its own search chose, so a difference from another member can be that of their sites.", "r²SCAN+rVV10": 0.61, "HSE06-D3(BJ)": 0.6, "rev-vdW-DF2": 0.48, "RPBE": 0.6, "ωB97M-V": 0.63}], "agreement": {"margin": 0.03, "all methods but RPBE": {"on_each_member's_sign": {"agree": 4, "disagree": 0}, "on_each_pair's_order": {"agree": 6, "disagree": 0}}, "all methods": {"on_each_member's_sign": {"agree": 4, "disagree": 0}, "on_each_pair's_order": {"agree": 5, "disagree": 1}}, "HSE06-D3(BJ) against r²SCAN+rVV10": {"on_each_member's_sign": {"agree": 4, "disagree": 0}, "on_each_pair's_order": {"agree": 6, "disagree": 0}, "mean_difference": 0.0525, "mean_absolute_difference_as_percent_of_the_mean_size": 5.7, "mean_absolute_difference_in_changes_between_members_as_percent_of_their_mean_size": 13.3}, "rev-vdW-DF2 against r²SCAN+rVV10": {"on_each_member's_sign": {"agree": 4, "disagree": 0}, "on_each_pair's_order": {"agree": 6, "disagree": 0}, "mean_difference": -0.105, "mean_absolute_difference_as_percent_of_the_mean_size": 10.5, "mean_absolute_difference_in_changes_between_members_as_percent_of_their_mean_size": 10.4}, "ωB97M-V against r²SCAN+rVV10": {"on_each_member's_sign": {"agree": 4, "disagree": 0}, "on_each_pair's_order": {"agree": 6, "disagree": 0}, "mean_difference": 0.015, "mean_absolute_difference_as_percent_of_the_mean_size": 7.5, "mean_absolute_difference_in_changes_between_members_as_percent_of_their_mean_size": 22.0}, "RPBE against r²SCAN+rVV10": {"on_each_member's_sign": {"agree": 4, "disagree": 0}, "on_each_pair's_order": {"agree": 5, "disagree": 1}, "mean_difference": -0.0825, "mean_absolute_difference_as_percent_of_the_mean_size": 16.2, "mean_absolute_difference_in_changes_between_members_as_percent_of_their_mean_size": 59.9}}}, {"quantity": "the saddle's energy from the gas, in eV", "methods_and_checks": ["Plane-wave PAW DFT on slabs in the DFT code, with no zero-point terms. A learned potential proposed the structures, r²SCAN+rVV10 converged them, and any other method is a single point on those. This sort of step missed our check against measurements. Against 4 measured apparent activation energies, of silanes with silica's OH and of water with Al–CH₃, with zero-point terms added, r²SCAN+rVV10 was off by 0.27 eV on average (31% of their mean size), and too low in 2. On the same structures the error was 0.26 eV (30%) in HSE06-D3(BJ), 0.28 eV (33%) in rev-vdW-DF2, 0.48 eV (56%) in RPBE. Of 5 differences over 0.3 eV between those cases, r²SCAN+rVV10 had the right sign in 3, and was off by 0.45 eV (55%) on average. One reference was measured in supercritical CO₂, and one is our slope through two measured rates. No barrier of a metal precursor, or on a nitride, was checked. As a rough test of energies, one molecule's ligand exchanges in r²SCAN+rVV10 released this share of a whole cycle's measured heat, which includes the film's condensation: 72% for Al₂O₃. RPBE has no dispersion term, so can put a state that dispersion binds, as it does a large adsorbed molecule, far too high. The methods' agreement is therefore also counted without it."], "members": [{"member": "Cl", "note": "Only a part of the step has a saddle."}, {"member": "I", "note": "Its value was withheld."}, {"member": "NEt₂", "note": "Its own record lists a doubt. It lies at whichever site of one amorphous patch its own search chose, so a difference from another member can be that of their sites.", "r²SCAN+rVV10": -0.11, "HSE06-D3(BJ)": 0.07, "rev-vdW-DF2": -0.09, "RPBE": 0.41, "ωB97M-V": 0.05}, {"member": "NHtBu", "note": "It lies at whichever site of one amorphous patch its own search chose, so a difference from another member can be that of their sites.", "r²SCAN+rVV10": -0.26, "HSE06-D3(BJ)": -0.1, "rev-vdW-DF2": -0.19, "RPBE": 0.44, "ωB97M-V": -0.07}], "agreement": {"margin": 0.03, "all methods but RPBE": {"on_each_member's_sign": {"agree": 1, "disagree": 1}, "on_each_pair's_order": {"agree": 1, "disagree": 0}}, "all methods": {"on_each_member's_sign": {"agree": 0, "disagree": 2}, "on_each_pair's_order": {"agree": 0, "disagree": 0, "too_close_to_tell": 1}}, "HSE06-D3(BJ) against r²SCAN+rVV10": {"on_each_member's_sign": {"agree": 1, "disagree": 1}, "on_each_pair's_order": {"agree": 1, "disagree": 0}, "mean_difference": 0.17, "mean_absolute_difference_as_percent_of_the_mean_size": 91.9, "mean_absolute_difference_in_changes_between_members_as_percent_of_their_mean_size": 13.3}, "rev-vdW-DF2 against r²SCAN+rVV10": {"on_each_member's_sign": {"agree": 2, "disagree": 0}, "on_each_pair's_order": {"agree": 1, "disagree": 0}, "mean_difference": 0.045, "mean_absolute_difference_as_percent_of_the_mean_size": 24.3, "mean_absolute_difference_in_changes_between_members_as_percent_of_their_mean_size": 33.3}, "ωB97M-V against r²SCAN+rVV10": {"on_each_member's_sign": {"agree": 1, "disagree": 1}, "on_each_pair's_order": {"agree": 1, "disagree": 0}, "mean_difference": 0.175, "mean_absolute_difference_as_percent_of_the_mean_size": 94.6, "mean_absolute_difference_in_changes_between_members_as_percent_of_their_mean_size": 20.0}, "RPBE against r²SCAN+rVV10": {"on_each_member's_sign": {"agree": 0, "disagree": 2}, "on_each_pair's_order": {"agree": 0, "disagree": 0, "too_close_to_tell": 1}, "mean_difference": 0.61, "mean_absolute_difference_as_percent_of_the_mean_size": 329.7, "mean_absolute_difference_in_changes_between_members_as_percent_of_their_mean_size": 120.0}}}, {"quantity": "the adsorption energy, in eV", "methods_and_checks": ["Plane-wave PAW DFT on slabs in the DFT code, with no zero-point terms. A learned potential proposed the structures, r²SCAN+rVV10 converged them, and any other method is a single point on those. This sort of step missed our check against measurements. Against 4 measured apparent activation energies, of silanes with silica's OH and of water with Al–CH₃, with zero-point terms added, r²SCAN+rVV10 was off by 0.27 eV on average (31% of their mean size), and too low in 2. On the same structures the error was 0.26 eV (30%) in HSE06-D3(BJ), 0.28 eV (33%) in rev-vdW-DF2, 0.48 eV (56%) in RPBE. Of 5 differences over 0.3 eV between those cases, r²SCAN+rVV10 had the right sign in 3, and was off by 0.45 eV (55%) on average. One reference was measured in supercritical CO₂, and one is our slope through two measured rates. No barrier of a metal precursor, or on a nitride, was checked. As a rough test of energies, one molecule's ligand exchanges in r²SCAN+rVV10 released this share of a whole cycle's measured heat, which includes the film's condensation: 72% for Al₂O₃. RPBE has no dispersion term, so can put a state that dispersion binds, as it does a large adsorbed molecule, far too high. The methods' agreement is therefore also counted without it."], "members": [{"member": "Cl", "note": "Its own record lists a doubt. It lies at whichever site of one amorphous patch its own search chose, so a difference from another member can be that of their sites.", "r²SCAN+rVV10": -0.76, "HSE06-D3(BJ)": -0.73, "rev-vdW-DF2": -0.68, "RPBE": -0.24, "ωB97M-V": -0.71}, {"member": "I", "note": "Its own record lists a doubt. Its barrier is out of a deeper well, in which a bond has already changed. It lies at whichever site of one amorphous patch its own search chose, so a difference from another member can be that of their sites.", "r²SCAN+rVV10": -1.04, "HSE06-D3(BJ)": -0.91, "rev-vdW-DF2": -0.94, "RPBE": -0.68, "ωB97M-V": -0.92}, {"member": "NEt₂", "note": "Its own record lists a doubt. It lies at whichever site of one amorphous patch its own search chose, so a difference from another member can be that of their sites.", "r²SCAN+rVV10": -0.84, "HSE06-D3(BJ)": -0.8, "rev-vdW-DF2": -0.76, "RPBE": -0.32, "ωB97M-V": -0.78}, {"member": "NHtBu", "note": "It lies at whichever site of one amorphous patch its own search chose, so a difference from another member can be that of their sites.", "r²SCAN+rVV10": -0.71, "HSE06-D3(BJ)": -0.64, "rev-vdW-DF2": -0.6, "RPBE": -0.15, "ωB97M-V": -0.65}], "agreement": {"margin": 0.03, "all methods but RPBE": {"on_each_member's_sign": {"agree": 4, "disagree": 0}, "on_each_pair's_order": {"agree": 6, "disagree": 0}}, "all methods": {"on_each_member's_sign": {"agree": 4, "disagree": 0}, "on_each_pair's_order": {"agree": 6, "disagree": 0}}, "HSE06-D3(BJ) against r²SCAN+rVV10": {"on_each_member's_sign": {"agree": 4, "disagree": 0}, "on_each_pair's_order": {"agree": 6, "disagree": 0}, "mean_difference": 0.0675, "mean_absolute_difference_as_percent_of_the_mean_size": 8.1, "mean_absolute_difference_in_changes_between_members_as_percent_of_their_mean_size": 30.8}, "rev-vdW-DF2 against r²SCAN+rVV10": {"on_each_member's_sign": {"agree": 4, "disagree": 0}, "on_each_pair's_order": {"agree": 6, "disagree": 0}, "mean_difference": 0.0925, "mean_absolute_difference_as_percent_of_the_mean_size": 11.0, "mean_absolute_difference_in_changes_between_members_as_percent_of_their_mean_size": 10.3}, "ωB97M-V against r²SCAN+rVV10": {"on_each_member's_sign": {"agree": 4, "disagree": 0}, "on_each_pair's_order": {"agree": 6, "disagree": 0}, "mean_difference": 0.0725, "mean_absolute_difference_as_percent_of_the_mean_size": 8.7, "mean_absolute_difference_in_changes_between_members_as_percent_of_their_mean_size": 19.6}, "RPBE against r²SCAN+rVV10": {"on_each_member's_sign": {"agree": 4, "disagree": 0}, "on_each_pair's_order": {"agree": 6, "disagree": 0}, "mean_difference": 0.49, "mean_absolute_difference_as_percent_of_the_mean_size": 58.5, "mean_absolute_difference_in_changes_between_members_as_percent_of_their_mean_size": 56.1}}}, {"quantity": "the reaction energy, in eV", "methods_and_checks": ["Plane-wave PAW DFT on slabs in the DFT code, with no zero-point terms. A learned potential proposed the structures, r²SCAN+rVV10 converged them, and any other method is a single point on those. This sort of step missed our check against measurements. Against 4 measured apparent activation energies, of silanes with silica's OH and of water with Al–CH₃, with zero-point terms added, r²SCAN+rVV10 was off by 0.27 eV on average (31% of their mean size), and too low in 2. On the same structures the error was 0.26 eV (30%) in HSE06-D3(BJ), 0.28 eV (33%) in rev-vdW-DF2, 0.48 eV (56%) in RPBE. Of 5 differences over 0.3 eV between those cases, r²SCAN+rVV10 had the right sign in 3, and was off by 0.45 eV (55%) on average. One reference was measured in supercritical CO₂, and one is our slope through two measured rates. No barrier of a metal precursor, or on a nitride, was checked. As a rough test of energies, one molecule's ligand exchanges in r²SCAN+rVV10 released this share of a whole cycle's measured heat, which includes the film's condensation: 72% for Al₂O₃. RPBE has no dispersion term, so can put a state that dispersion binds, as it does a large adsorbed molecule, far too high. The methods' agreement is therefore also counted without it."], "members": [{"member": "Cl", "note": "Its own record lists a doubt. In RPBE another of its products lies lower. It lies at whichever site of one amorphous patch its own search chose, so a difference from another member can be that of their sites.", "r²SCAN+rVV10": -0.16, "HSE06-D3(BJ)": -0.09, "rev-vdW-DF2": -0.11, "RPBE": 0.08, "ωB97M-V": -0.11}, {"member": "I", "note": "Its own record lists a doubt. Its barrier is out of a deeper well, in which a bond has already changed. It lies at whichever site of one amorphous patch its own search chose, so a difference from another member can be that of their sites.", "r²SCAN+rVV10": -0.38, "HSE06-D3(BJ)": -0.23, "rev-vdW-DF2": -0.45, "RPBE": -0.61, "ωB97M-V": -0.34}, {"member": "NEt₂", "note": "Its own record lists a doubt. In RPBE another of its products lies lower. It lies at whichever site of one amorphous patch its own search chose, so a difference from another member can be that of their sites.", "r²SCAN+rVV10": -0.49, "HSE06-D3(BJ)": -0.4, "rev-vdW-DF2": -0.42, "RPBE": -0.85, "ωB97M-V": -0.41}, {"member": "NHtBu", "note": "It lies at whichever site of one amorphous patch its own search chose, so a difference from another member can be that of their sites.", "r²SCAN+rVV10": -0.41, "HSE06-D3(BJ)": -0.24, "rev-vdW-DF2": -0.34, "RPBE": -0.71, "ωB97M-V": -0.38}], "agreement": {"margin": 0.03, "all methods but RPBE": {"on_each_member's_sign": {"agree": 4, "disagree": 0}, "on_each_pair's_order": {"agree": 3, "disagree": 1, "too_close_to_tell": 2}}, "all methods": {"on_each_member's_sign": {"agree": 3, "disagree": 1}, "on_each_pair's_order": {"agree": 3, "disagree": 1, "too_close_to_tell": 2}}, "HSE06-D3(BJ) against r²SCAN+rVV10": {"on_each_member's_sign": {"agree": 4, "disagree": 0}, "on_each_pair's_order": {"agree": 5, "disagree": 0, "too_close_to_tell": 1}, "mean_difference": 0.12, "mean_absolute_difference_as_percent_of_the_mean_size": 33.3, "mean_absolute_difference_in_changes_between_members_as_percent_of_their_mean_size": 35.3}, "rev-vdW-DF2 against r²SCAN+rVV10": {"on_each_member's_sign": {"agree": 4, "disagree": 0}, "on_each_pair's_order": {"agree": 4, "disagree": 0, "too_close_to_tell": 2}, "mean_difference": 0.03, "mean_absolute_difference_as_percent_of_the_mean_size": 18.1, "mean_absolute_difference_in_changes_between_members_as_percent_of_their_mean_size": 43.1}, "ωB97M-V against r²SCAN+rVV10": {"on_each_member's_sign": {"agree": 4, "disagree": 0}, "on_each_pair's_order": {"agree": 4, "disagree": 0, "too_close_to_tell": 2}, "mean_difference": 0.05, "mean_absolute_difference_as_percent_of_the_mean_size": 13.9, "mean_absolute_difference_in_changes_between_members_as_percent_of_their_mean_size": 15.7}, "RPBE against r²SCAN+rVV10": {"on_each_member's_sign": {"agree": 3, "disagree": 1}, "on_each_pair's_order": {"agree": 5, "disagree": 0, "too_close_to_tell": 1}, "mean_difference": -0.162, "mean_absolute_difference_as_percent_of_the_mean_size": 78.5, "mean_absolute_difference_in_changes_between_members_as_percent_of_their_mean_size": 183.3}}}]}